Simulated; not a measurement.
{"formula": "C24H12B2N4S4", "space_group": "P-1", "property": "Bader charges", "method": {"name": "r²SCAN+rVV10, with Bader's analysis of the density", "program": "our DFT code", "known_error": "In our tests on over 100 crystals, our DFT code's and VASP's mean charges of an element differed by 0.01 e in the median, and by about 0.3 e at most, in perchlorates, where our DFT code's match a calculation with all the electrons."}, "notes": ["Sites are numbered by element in the order of the structure's list, and are given only where an element's atoms differ by 0.05 e or more.", "A Bader charge is not an oxidation state: in a salt it's usually smaller, and in an alloy it also counts how the atoms share the space.", "Our own script averages the atoms' charges, and gives any maximum of the density on a bond between two like atoms of a non-metal or metalloid to those atoms."], "caution": "The crystal's structure or ground state is in some doubt; see the notes after the results.", "values": {"mean_charges_e": {"C": 0.15, "H": 0.09, "B": 1.16, "N": -1.23, "S": -0.5}, "charges_of_unlike_sites_e": {"C1": 0.95, "C2": 0.05, "C3": 0.2, "C4": 0.0, "C5": 0.0, "C6": -0.03, "C7": 0.0, "C8": -0.18, "C9": 0.96, "C10": -0.03, "C11": -0.17, "C12": 0.01, "H1": 0.06, "H2": 0.08, "H3": 0.12, "H4": 0.1, "H5": 0.06, "H6": 0.11}, "mean_basin_volumes_Å3": {"C": 10.4, "H": 6.4, "B": 7.1, "N": 21.6, "S": 29.3}}, "structure": {"cell": {"a": 7.808, "b": 8.354, "c": 9.508, "alpha": 70.18, "beta": 72.29, "gamma": 87.41}, "sites": [["C", "2i", 0.021, 0.3597, 0.1622], ["C", "2i", 0.0531, 0.5481, 0.609], ["C", "2i", 0.1052, 0.5937, 0.7185], ["C", "2i", 0.109, 0.9106, 0.2242], ["C", "2i", 0.1322, 0.4505, 0.3865], ["C", "2i", 0.1316, 0.8353, 0.1111], ["C", "2i", 0.1832, 0.4977, 0.4913], ["C", "2i", 0.2519, 0.9202, 0.2811], ["C", "2i", 0.2858, 0.5926, 0.7198], ["C", "2i", 0.2966, 0.7714, 0.0529], ["C", "2i", 0.4173, 0.8548, 0.2231], ["C", "2i", 0.4402, 0.7816, 0.1073], ["H", "2i", -0.0179, 0.962, 0.2683], ["H", "2i", 0.0205, 0.8269, 0.0673], ["H", "2i", 0.2321, 0.4122, 0.2987], ["H", "2i", 0.3235, 0.4964, 0.4868], ["H", "2i", 0.3142, 0.7139, 0.9633], ["H", "2i", 0.4315, 0.2663, 0.9387], ["B", "2i", 0.4619, 0.9739, 0.4372], ["N", "2i", 0.1237, 0.3228, 0.0629], ["N", "2i", 0.4335, 0.5941, 0.7214], ["S", "2i", 0.2391, 0.0131, 0.4229], ["S", "2i", 0.4133, 0.1301, 0.6956]], "relaxed_in": "r²SCAN+rVV10", "starting_structure": "a measured one from the Crystallography Open Database"}, "ground_state": {"method": "r²SCAN+rVV10", "program": "our DFT code", "energy_above_hull_meV_per_atom": 362, "magnetic_order": "none"}, "notes_on_the_results": {"notes": ["The remaining notes are on the crystal's structure and ground state.", "In our tests on crystals of molecules, so narrow a gap in r²SCAN+rVV10 was typically 25 to 40% narrower than HSE06's, which may itself be too narrow."]}, "run_times": {"this_property": ["Our DFT code, r²SCAN+rVV10 single point with Bader charges (46 atoms, 80 k-points): 37 s on 16 vCPUs (AMD EPYC)."]}}